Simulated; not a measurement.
{"formula": "SrCaAgBi", "space_group": "F-43m", "property": "refractive index and optical absorption", "method": {"name": "r²SCAN+rVV10 by independent particles, moved to HSE06's gap, without excitons, local fields, phonons or spin–orbit coupling", "program": "dft", "known_error": "In our test on PbTe, whose gap spin–orbit coupling nearly closes, this method falsely made it a solar cell of 28% efficiency."}, "notes": ["The onsets share the error of HSE06's gap. In our tests on 80 compounds of Cu or Ag, HSE06 missed the measured gap by 0.35 eV on average, and was usually too narrow.", "Coordinates of k are in the reciprocal axes of the conventional cell.", "The remaining notes are on the crystal's structure and ground state.", "The ground state's two gaps alone don't show whether spin–orbit coupling has inverted the bands."], "caution": "Some of these results are doubtful; see the notes after them.", "values": {"refractive_index_at_long_wavelengths": 8.1, "electronic_permittivity": 65.6, "refractive_index_at_589_nm": 3.24, "abbe_number": null, "onset_of_direct_absorption_at_1_per_μm_eV": 0.17, "onset_above_band_gap_eV": 0.01, "onset_of_direct_absorption_at_10_per_μm_eV": 0.47, "direct_absorption_at_589_nm_per_μm": 38, "efficiency_of_an_ideal_solar_cell_0.5_μm_thick_by_direct_absorption_percent": 0.6}, "structure": {"cell": {"a": 7.789}, "sites": [["Sr", "4a", 0, 0, 0], ["Ca", "4b", 0.5, 0.5, 0.5], ["Ag", "4c", 0.25, 0.25, 0.25], ["Bi", "4d", 0.75, 0.75, 0.75]], "relaxed_in": "r²SCAN+rVV10", "starting_structure": "a calculated one from the Alexandria database"}, "ground_state": {"method": "r²SCAN+rVV10", "program": "dft", "energy_above_hull_meV_per_atom": 102, "magnetic_order": "none"}, "notes_on_the_results": {"notes": ["Spin–orbit coupling takes much of HSE06's gap, so this spectrum, which lacks it, may be far from the real one.", "Every transition is moved down by 0.02 eV, which makes the least direct gap 0.17 eV, as in HSE06. That is also its band gap, to within 0.02 eV.", "The transition across r²SCAN+rVV10's least direct gap, at a point near k = (0.53, 0.49, 0.48), is allowed: its Kane energy 2|p|²/m is 1.16 eV, as a mean over polarisations.", "Up to 7 eV, the mean ε₂, smoothed, has peaks of 88 at 0.7 eV, 17 at 2.4 eV and 6.0 at 5.8 eV.", "Light of 589 nm lies above the direct gap, so the index there is the real part of a complex one, which we haven't tested and which can change fast with the wavelength. The index rises by 0.1263 from 656 to 486 nm, for an Abbe number of 17.8, which doesn't count, since the crystal absorbs at or near those wavelengths.", "Sunlight (AM1.5G) offers 69.0 mA/cm² above the band gap of 0.15 eV, of which a film 500 nm thick on a mirror, with no reflection at its front, absorbs 69.0. With only the radiative loss of a perfect absorber with that gap, a film's efficiency would be 0.6%.", "Spin–orbit coupling, which is left out, leaves little or no band gap, and may move the onsets too. A solar cell's efficiency could be far from this one.", "The remaining notes are on the crystal's structure and ground state.", "In r²SCAN+rVV10, a gap as narrow as this crystal's is often half the real one, or less."]}, "run_times": {"this_property": ["HSE06 single point with band energies, 5 runs (4 atoms, 5×5×5 k-mesh): from 25 s (bands at 15 k-points) to 38 s (bands at 4 k-points) on 16 vCPUs, summing to 2.4 min.", "r²SCAN+rVV10 single point with independent-particle optics, 2 runs (4 atoms, 7×7×7 k-mesh): 14 s (1 k-point for the optics, 16 empty bands) and 3.0 min (32 empty bands) on 4 vCPUs (AMD EPYC).", "Together these used 52 vCPU-minutes."]}}